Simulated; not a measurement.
{"formula": "La2S3", "space_group": "Pnma", "property": "point defect", "of": {"defect": "La vacancy", "site": ["La", "4c", 0.145, 0.25, 0.2045]}, "method": {"name": "r²SCAN+rVV10 supercell at one k-point, searched from several starting structures in PBEsol, corrected for its size, and set against HSE06's band edges", "program": "VASP 6.6.1, with our DFT code for the band edges and the permittivity, and pydefect 0.10.1 for the correction"}, "notes": ["Charges from +3 to −3 were calculated, in a supercell of 80 atoms whose images lie 11.2 Å apart. There, at one mean-value k-point, away from Γ, VASP relaxed 52 defect structures with PBEsol, and then, with r²SCAN+rVV10, the best at each charge that the defect held. A relaxation stops, often at its first step in the second functional, once it is predicted to gain under 4 meV more in the first or 8 meV in the second, and that gain is counted. One that runs out of steps may have up to 50 meV left. The size correction (after Kumagai and Oba) uses a static permittivity of 18 to 20 by axis. Of two sites it is on the one that is lowest at a charge of −3, by 0.62 eV in PBEsol. Its other charges were started only there, and on another site its levels may differ.", "Only the nearest neighbours are listed, so longer bonds may be left out.", "The remaining notes are on the crystal's structure and ground state.", "The gap in r²SCAN+rVV10 is typically 20 to 30% too narrow, by our tests."], "caution": "Some of these results are doubtful; see the notes after them.", "values": {"host_band_gap_eV": 1.73, "stable_charges": [3, 1, -1, -3], "further_charges_may_be_stable": true, "transition_levels": [{"charges": "+3/+1", "above_valence_band_eV": 0.43, "below_conduction_band_eV": 1.3}, {"charges": "+1/-1", "above_valence_band_eV": 0.76, "below_conduction_band_eV": 0.97}, {"charges": "-1/-3", "above_valence_band_eV": 0.84, "below_conduction_band_eV": 0.89}], "formation_energy_with_fermi_level_at_valence_band_top_eV": {"+3": 1.66, "+1": 2.51, "0": 3.66, "-1": 4.03, "-3": 5.71}, "formation_energy_with_fermi_level_in_mid_gap_eV": 3.12, "growth_for_these_energies": {"favours_the_defect": "most", "chemical_potentials_from_elements_at_0_K_eV": {"La": -5.72}, "in_equilibrium_with": ["solid LaS₂ from the Materials Project"]}, "opposite_growth": {"chemical_potentials_from_elements_at_0_K_eV": {"La": -2.1}, "in_equilibrium_with": ["solid LaS from the Materials Project"], "adds_to_formation_energy_eV": 3.62}}, "structure": {"cell": {"a": 7.587, "b": 4.15, "c": 15.844}, "sites": [["La", "4c", 0.145, 0.25, 0.2045], ["La", "4c", 0.2645, 0.25, 0.9558], ["S", "4c", 0.0103, 0.25, 0.3903], ["S", "4c", 0.1462, 0.25, 0.7802], ["S", "4c", 0.3714, 0.25, 0.567]], "relaxed_in": "r²SCAN+rVV10", "starting_structure": "a measured one from the Crystallography Open Database"}, "ground_state": {"method": "r²SCAN+rVV10", "program": "our DFT code", "energy_above_hull_meV_per_atom": 0, "magnetic_order": "none"}, "notes_on_the_results": {"notes": ["Aligned by the mean electrostatic potential, HSE06's valence-band top lies 0.32 eV below r²SCAN+rVV10's, and its conduction-band bottom 0.12 eV above r²SCAN+rVV10's, whose gap is 1.29 eV with the supercell's settings. Unless it is said below, a deep level stays put while those edges move, so its depth changes by that edge's shift.", "The level (+3/+1) is where those two charges cross, but the charge +2 may be stable between them, since its electron might trap itself in so polar a crystal, and no distortion that would trap it was calculated. The charge of +1 may not be stable at all, since the state at a charge of +2 may lie lower. The level (+1/−1) takes more than one electron at once (negative U), and there the charge 0 lies 0.39 eV higher. The level (−1/−3) takes more than one electron at once (negative U), and there the charge −2 lies 0.13 eV higher with its hole self-trapped (and its self-interaction taken out).", "At a charge of −3, its 8 nearest S (at first 2.87 to 3.15 Å away) move about 0.1 Å outwards. At a charge of −1, its 8 nearest S (at first 2.87 to 3.15 Å away) move by up to 0.2 Å outwards and 0.3 Å inwards, and two S have formed a bond of 2.09 Å. At a charge of +1, one S atom nearby moves 1.8 Å towards the site, and then has 2 S at 2.11 Å. At a charge of +3, one S atom nearby moves 1.8 Å towards the site, and then has 2 S at 2.11 Å, and 5 atoms have between them formed 3 S–S bonds of 2.11 Å.", "The following capture's numbers are only for information, and aren't settled, since one of its two states is never stable. At a charge of −2 the defect can capture an electron from the conduction-band bottom, which frees 1.02 eV. The atoms then move, by 3.8 amu^½ Å in mass-weighted distance, and give 0.78 eV to phonons, so the emission peaks at 0.24 eV. Of that relaxation, 0.14 eV is the correction for the cell's size, mostly for the ions' polarisation beyond it. The motion and its forces are only those within the cell. By the forces that set off that motion, the phonons' mean energy is 30 meV, and so the Huang–Rhys factor is 26. That makes the band 0.36 eV wide at half its height in the cold, and 0.50 eV at 300 K. The two states' parabolas cross 0.02 eV up, which is the classical barrier to capture without light. Any error in HSE06's gap passes into these energies. This capture is at the level (−2/−3), 0.71 eV above the valence-band top and 1.02 eV below the conduction-band bottom. That isn't among the levels above, since the state at a charge of −2 misses being stable by 0.13 eV where it comes nearest. In that state the hole traps itself. It is shared by two S, which close from 3.20 to 2.80 Å and hold 42% and 28% of its orbital.", "At a charge of −1 or above, the vacancy's holes can bond the anions around it in many ways. So further starting structures brought those anions together, or moved one towards the empty site. The most promising new structures, if any, were also relaxed in r²SCAN+rVV10, and count where it finds them clearly lower. A still lower one isn't ruled out. Much of the conduction-band bottom lies on La, whose 4f levels r²SCAN+rVV10 misplaces, so the defect's levels are less sure than usual.", "These further numbers aren't settled. A state at a charge of +2 isn't counted, since this method can't put a further, loosely held hole on the same footing as the trapped first one. If it is counted, then by r²SCAN+rVV10's own states, at +3, +2, +1, 0, −1, −2 and −3, without the trapped one, the metastable (+3/+2) lies 0.60 eV above the valence-band top.", "With the Fermi level at the valence-band top, the formation energy is 5.01 eV at a charge of −2. By these runs that charge is never stable.", "The remaining notes are on the crystal's structure and ground state.", "Learned potentials relaxed some other structures of this formula and put them higher, and DFT didn't calculate them, so one may still be lower."], "on_the_method": {"known_error": "This sort of defect wasn't checked systematically, but donors' levels deeper than 0.1 eV were 0.4 eV from measured ones on average, and anion vacancies' 0.6 eV; formation energies were 0.5 eV off for Schottky and Frenkel pairs, nearly all in halides, and a like calculation of neutral oxygen vacancies was 0.8 eV off."}}, "run_times": {"this_property": ["Our DFT code, r²SCAN single point, 2 runs (20 atoms): 29 s (24 k-points) and 52 s (80 k-points) on 4 vCPUs (AMD EPYC).", "Our DFT code, r²SCAN single point with band energies (20 atoms, 24 k-points, bands at 44 k-points): 15 s on 16 vCPUs (AMD EPYC).", "Our DFT code, r²SCAN single point with band energies (20 atoms, 24 k-points, bands at 4 k-points): 21 s on 4 vCPUs (AMD EPYC).", "Our DFT code, HSE06 single point with band energies (20 atoms, 30 k-points, bands at 1 k-point): 2.1 min on 32 vCPUs (AMD EPYC).", "Our DFT code, r²SCAN single point with band energies (20 atoms, 40 k-points, bands at 4 k-points): 22 s on 4 vCPUs (AMD EPYC).", "Our DFT code, r²SCAN DFPT Γ-point phonons, permittivity and Born charges with their ground state (20 atoms, 40 k-points, further k-points of its own for the field's response): 1.7 min on 16 vCPUs (AMD EPYC).", "pydefect, finite-size charge corrections, 65 runs: 2 to 7 s each on 4 vCPUs, summing to 2.9 min.", "Its runs, timed or not, include those on the perfect crystal, and any on an element, but not those behind its hull of competing phases."]}}